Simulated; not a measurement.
{"formula": "RbAg2VS4", "space_group": "Ama2", "property": "electric field gradients and quadrupole couplings", "method": {"name": "r²SCAN+rVV10", "program": "dft", "known_error": "In our tests on 74 crystals, 83 quadrupole couplings of various elements lay typically 10% from the measured ones, and within 25% four times in five, though small ones can be far off."}, "notes": ["The gradients are for atoms at rest. Vzz is the tensor's principal value of largest size. A coupling is the size of eQVzz/h, for the isotope's tabulated quadrupole moment Q (Stone, IAEA, INDC(NDS)-0833, 2021). A site's number counts its element's sites in the structure's order.", "The remaining notes are on the crystal's structure and ground state.", "r²SCAN+rVV10 puts Cu's and Ag's filled d levels too high, so such a compound's gap is typically 0.6 to 1.1 eV too narrow, and can close."], "structure": {"cell": {"a": 7.495, "b": 18.667, "c": 5.805}, "sites": [["Rb", "4b", 0.25, 0.1765, 0], ["Ag", "4a", 0, 0, 0.3367], ["Ag", "4b", 0.25, 0.3827, 0.2524], ["V", "4b", 0.25, 0.3822, 0.752], ["S", "4b", 0.25, 0.2867, 0.5465], ["S", "4b", 0.25, 0.4813, 0.5405], ["S", "8c", 0.0055, 0.3744, 0.9632]], "relaxed_in": "r²SCAN+rVV10", "starting_structure": "a calculated one from the Open Quantum Materials Database"}, "values": {"sites": {"Rb": {"Vzz_1e21_V_per_m2": -2.84, "asymmetry": 0.57, "isotope": "87Rb", "quadrupole_coupling_size_MHz": 9.17, "highest_NQR_line_MHz": 4.82}, "Ag1": {"Vzz_1e21_V_per_m2": -8.02, "asymmetry": 0.59}, "Ag2": {"Vzz_1e21_V_per_m2": -5.34, "asymmetry": 0.15}, "V": {"Vzz_1e21_V_per_m2": -1.42, "asymmetry": 0.66, "Vzz_axis": "at 39° to its shortest bond (to S)", "isotope": "51V", "quadrupole_coupling_size_MHz": 1.78, "highest_NQR_line_MHz": 0.365}, "S1": {"Vzz_1e21_V_per_m2": 3.43, "asymmetry": 0.59, "isotope": "33S", "quadrupole_coupling_size_MHz": 5.75, "highest_NQR_line_MHz": 3.04}, "S2": {"Vzz_1e21_V_per_m2": 2.95, "asymmetry": 0.45, "isotope": "33S", "quadrupole_coupling_size_MHz": 4.95, "highest_NQR_line_MHz": 2.55}, "S3": {"Vzz_1e21_V_per_m2": -1.81, "asymmetry": 0.76, "isotope": "33S", "quadrupole_coupling_size_MHz": 3.03, "highest_NQR_line_MHz": 1.66}}}, "ground_state": {"method": "r²SCAN+rVV10", "program": "dft", "energy_above_hull_meV_per_atom": 13, "magnetic_order": "none"}, "notes_on_the_results": {"notes": ["By Löwdin's projections, V's d orbitals hold 3.81 electrons, and dxy + dx²−y² − (dxz + dyz)/2 − dz² is −0.05, with z along the axis of Vzz. These counts move charge from anions to cations, so they compare only between sites with like neighbours, and to about 0.03 electron. A positive imbalance makes Vzz more positive, but uneven p orbitals, which aren't counted, often outweigh it."]}, "run_times": {"this_property": ["r²SCAN+rVV10 single point with electric field gradients (16 atoms, 120 k-points): 19 s on 16 vCPUs (Intel Xeon).", "r²SCAN+rVV10 single point (16 atoms, 120 k-points): 27 s on 16 vCPUs (Intel Xeon).", "Together these used 12 vCPU-minutes."]}}